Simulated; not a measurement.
{"formula": "Sc3NbCo4", "space_group": "I4/mmm", "property": "relaxed structure and formation energy", "method": {"name": "r²SCAN", "program": "dft", "known_error": "On magnetic metals in our tests, it missed measured formation enthalpies by 0.08 eV per atom and volumes by 2% on average. Its competing phases and elements may have used any of our builds. Put on one zero, their energies agreed within 0.13 meV per atom in nine of ten, but about one magnetic run in fifty ended in another state."}, "notes": ["A learned potential took the relaxation's first steps, and DFT finished it. No distortion of lower symmetry was looked for, except any that an order of spins or orbitals brings, so the crystal may be unstable against one.", "The hull is built from a list of measured and predicted phases of these elements, in the same method. Most of those were relaxed by a learned potential and then loosely by DFT, which in a few left the potential's cell as it was.", "In our tests the cohesive energies of 22 transition metals missed by 0.4 eV per atom on average, and a compound carries its elements' errors in proportion.", "The states at the Fermi level are averaged over about 0.1 eV.", "A label such as Sc1 counts that element's sites, in the structure's order.", "The formation energy is relative to hcp Sc (ferromagnetic in r²SCAN, unlike the real metal; the moments lower that metal by about 40 meV per Sc atom), bcc Nb and ferromagnetic fcc Co (lower in r²SCAN than its usual form).", "Our list of phases has no other structure of this formula, so none was compared.", "r²SCAN puts the magnetic metals Cr, Fe and Co too low in energy beside many of their compounds, so one that has been made can seem unstable, most of all where that element is among its competing phases. In our tests, the formation energies of CoSb, Co₂P, Zr₂Co, HfCo₂, FeGe, FeSi and Cr₃Si lay about 0.1 to 0.2 eV per atom above measured ones, but those of Pt's alloys with Cr or Fe (CrPt₃, FePt, FePt₃ and Fe₃Pt) lay about as far below.", "r²SCAN can give a metal moments that are too large, or that the real one lacks, and can choose the wrong order."], "structure": {"cell": {"a": 4.416, "c": 12.512}, "sites": [["Sc", "2a", 0, 0, 0], ["Sc", "4e", 0, 0, 0.2498], ["Nb", "2b", 0, 0, 0.5], ["Co", "8g", 0, 0.5, 0.118]], "relaxed_in": "r²SCAN", "before_relaxation": {"source": "a calculated one from the Alexandria database", "space_group": "I4/mmm", "cell": {"a": 4.413, "c": 12.461}, "sites": [["Sc", "2a", 0, 0, 0], ["Sc", "4e", 0, 0, 0.2498], ["Nb", "2b", 0, 0, 0.5], ["Co", "8g", 0, 0.5, 0.1182]]}}, "values": {"formation_energy_eV_per_atom": -0.277, "energy_above_hull_meV_per_atom": 0, "cohesive_energy_eV_per_atom": 4.95, "band_gap_eV": 0.0, "states_at_fermi_level_per_eV_per_atom": 0.39, "unenhanced_sommerfeld_coefficient_mJ_per_K2_per_mol_of_atoms": 0.93, "density_g_per_cm3": 6.31, "volume_Å3_per_atom": 15.25, "magnetic_order": "ferromagnetic", "kind_of_order_is_decided_in_this_method": true, "net_moment_μB_per_formula_unit": 2.36, "dimensions_of_bonding": 3, "is_polar": false, "nearest_neighbours_Å": {"Nb–Co": 2.66, "Sc–Co": 2.66}, "neighbours": {"Sc1": "8 Co at 2.66 Å, 4 Nb at 3.12 Å and 2 Sc at 3.13 Å", "Sc2": "8 Co at 2.76 Å, 5 Sc (4 at 3.12 and 1 at 3.13 Å) and 1 Nb at 3.13 Å", "Nb": "8 Co at 2.66 Å and 6 Sc (4 at 3.12 and 2 at 3.13 Å)", "Co": "6 Sc (2 at 2.66 and 4 at 2.76 Å), 2 Nb at 2.66 Å and 5 Co (1 at 2.95 and 4 at 3.12 Å)"}, "lowest_mixture_of_other_formulas": [{"formula": "Sc5NbCo6", "space_group": "Immm", "share_of_atoms": 0.9, "formation_energy_eV_per_atom": -0.292, "structure_is_from": "Alexandria"}, {"formula": "NbCo", "space_group": "Pm-3m", "share_of_atoms": 0.1, "formation_energy_eV_per_atom": -0.127, "structure_is_from": "the Materials Project"}], "energy_above_that_mixture_meV_per_atom": -2}, "run_times": {"relaxation_and_ground_state": ["The learned potential PET-OMat, first guess at the structure, which DFT may not use (8 atoms): 10 s on 4 vCPUs (AMD EPYC).", "r²SCAN single point, 2 runs (8 atoms, spin-polarised): 18 s (72 k-points) and 28 s (256 k-points, light settings) on 4 vCPUs (AMD EPYC).", "r²SCAN relaxation, 6 runs (spin-polarised): from 10 s (8 atoms, 288 k-points, 6 steps) to 36 s (16 atoms, 144 k-points, 5 steps) on 16 vCPUs (AMD EPYC), summing to 2.3 min.", "r²SCAN single point, 10 runs: from 8 s (8 atoms, 256 k-points, light settings) to 44 s (16 atoms, 128 k-points, spin-polarised, light settings) on 4 vCPUs (AMD EPYC), summing to 3.9 min.", "r²SCAN single point, 7 runs (16 atoms, spin-polarised): from 10 s (128 k-points, light settings) to 31 s (360 k-points) on 16 vCPUs, summing to 2.0 min.", "r²SCAN single point with band energies (8 atoms, 800 k-points, bands at 172 k-points, spin-polarised): 16 s on 16 vCPUs (AMD EPYC).", "Together these used 91 vCPU-minutes."]}}